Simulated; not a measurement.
{"formula": "Na2SiAs2", "space_group": "Ibam", "property": "orbital make-up of the electronic states", "method": {"name": "r²SCAN, with Löwdin's projections of the states", "program": "our DFT code", "known_error": "In our tests on 61 crystals, our DFT code and VASP agreed within 0.05 eV on a centre and 1 point on a share nine times in ten, but another choice of orbitals often changes a share by 10 to 60% of itself, and typically moves a centre by 0.1 eV, or by 0.3 for an early metal's d and 0.7 for a metal's p."}, "notes": ["Our DFT code projects the states on free atoms' orbitals, made orthogonal by Löwdin's method, and our own script averages over energy, so counts and shares are approximate.", "A shell's centre is the mean energy of the middle 80% of its filled states, over all its element's atoms, and its marks are the means around their 10% and 90% points. Its count includes its share of the bonds, so a formally empty shell has one too.", "Energies are from the valence-band top, and states are counted down to −17 eV. A shell may have gaps between its marks, so its centre is a mean and needn't be a level. Weight in a distant band can pull a mark far out, and the centre too.", "The shares of the highest filled and the lowest empty state are means over any states that are degenerate with them. Those within 0.3 eV can differ, since a flatter band nearby can outweigh that state."], "caution": "Some of these results are doubtful; see the notes after them.", "structure": {"cell": {"a": 6.464, "b": 11.812, "c": 6.253}, "sites": [["Na", "8j", 0.1551, 0.3598, 0], ["Si", "4a", 0, 0, 0.25], ["As", "8j", 0.1894, 0.1094, 0]], "relaxed_in": "r²SCAN", "starting_structure": "a calculated one, made by putting other elements into a structure from the Materials Project or the Crystallography Open Database and relaxing it with the learned potential PET-OMat"}, "values": {"filled_shells": {"Si 3p": {"electrons_per_atom": 2.5, "centre_eV": null, "lower_mark_eV": null, "upper_mark_eV": -1.9}, "As 4s": {"electrons_per_atom": 1.7, "centre_eV": -10.15, "lower_mark_eV": -12.7, "upper_mark_eV": -4.9}, "As 4p": {"electrons_per_atom": 4.1, "centre_eV": -2.24, "lower_mark_eV": -5.5, "upper_mark_eV": -0.6}}, "shares_within_0.3_eV_of_the_valence_band_top_percent": {"As 4p": 95, "the rest": 4}, "shares_within_0.3_eV_of_the_conduction_band_bottom_percent": {"As 4p": 36, "Si 3p": 8, "As 4s": 4, "the rest": 53}, "shares_of_the_highest_filled_state_percent": {"As 4p": 96, "the rest": 3}, "shares_of_the_lowest_empty_state_percent": {"As 4p": 34, "Si 3p": 6, "As 4s": 4, "the rest": 56}}, "ground_state": {"method": "r²SCAN", "program": "our DFT code", "energy_above_hull_meV_per_atom": 0, "magnetic_order": "none"}, "notes_on_the_results": {"notes": ["Part of Si 3p lies far down, among the s bands, which pull its lower mark down to −11.1 eV, and can pull its centre too, which comes out at −5.08 eV, so neither is given as a value.", "The rest of the states lies in shells that aren't named, such as most elements' outer s, or in no orbital, as between the atoms. At the conduction-band bottom it is so large that the named shells are a poor description. Most metals' empty p shells aren't projected on, so their neighbours' counts and shares take in part of that weight.", "The remaining notes are on the crystal's structure and ground state.", "At its size, the gap in r²SCAN is typically 20 to 40% too narrow, by our tests, and can be under half the real one."]}, "run_times": {"this_property": ["Our DFT code, r²SCAN single point with density of states (10 atoms, 6×6×6 k-mesh, 10×10×10 k-mesh for the density of states): 15 s on 16 vCPUs (AMD EPYC)."]}}